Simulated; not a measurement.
{"formula": "HoVO4", "space_group": "I4_1/amd", "property": "refractive index and optical absorption", "method": {"name": "r²SCAN by independent particles, moved to HSE06's gap, without excitons, local fields, phonons or spin–orbit coupling", "program": "our DFT code"}, "notes": ["The 4f electrons of Ho are held in the core, so every transition from or to them is missing, and the real crystal can absorb light below these onsets.", "The onsets share the error of HSE06's gap. In our tests on 35 oxides of early transition metals to which it gave over 4 eV, HSE06's gap was always wider than the measured one, mostly an edge of absorption, by 1.0 eV on average.", "The remaining notes are on the crystal's structure and ground state.", "Ho is calculated as trivalent, with its 4f electrons held in the core, so their moment and levels are left out. Its PAW file is pslibrary's, regenerated with an added f projector that was set by agreement with VASP.", "The gap in r²SCAN is usually too narrow, but the 4f levels that are left out, above all Pr's and Tb's, can really lie inside a wide gap, and make the real one narrower still."], "caution": "The crystal's structure or ground state is in some doubt; see the notes after the results.", "values": {"refractive_index_at_long_wavelengths": 2.04, "electronic_permittivity": 4.14, "refractive_index_at_589_nm": 2.09, "refractive_index_at_589_nm_by_polarisation": {"across c": 2.02, "along c": 2.21}, "birefringence_at_long_wavelengths": 0.171, "birefringence_at_589_nm": 0.186, "abbe_number": 29, "onset_of_direct_absorption_at_1_per_μm_eV": 4.84, "onset_above_band_gap_eV": 0.36, "onset_of_direct_absorption_at_10_per_μm_eV": 5.24, "direct_absorption_at_589_nm_per_μm": 0, "efficiency_of_an_ideal_solar_cell_0.5_μm_thick_by_direct_absorption_percent": 0.0}, "structure": {"origin_choice": 2, "cell": {"a": 7.09, "c": 6.25}, "sites": [["Ho", "4a", 0, 0.75, 0.125], ["V", "4b", 0, 0.25, 0.375], ["O", "16h", 0, 0.0653, 0.2001]], "relaxed_in": "r²SCAN", "starting_structure": "a measured one from the Crystallography Open Database"}, "ground_state": {"method": "r²SCAN", "program": "our DFT code", "energy_above_hull_meV_per_atom": 0, "magnetic_order_without_4f_moments": "none"}, "notes_on_the_results": {"notes": ["Every transition is moved up by 1.15 eV, which makes the least direct gap 4.48 eV, as in HSE06. That is also its band gap.", "The transition across r²SCAN's least direct gap, at Γ, is forbidden or nearly so: its Kane energy 2|p|²/m is under 0.01 eV. The first transition at that point whose mean Kane energy is 1 eV or more lies 0.45 eV higher.", "Direct absorption that is under 1 per μm, but can still matter in a thick piece, begins at the least direct gap of 4.48 eV.", "The polarisations' onsets lie close together: their spread, from where one reaches 1 per μm to where all do, is 0.07 eV.", "Up to 11 eV, the mean ε₂, smoothed, has peaks of 5.9 at 5.6 eV, 4.1 at 6.3 eV and 6.6 at 8.1 eV.", "The remaining notes are on the crystal's structure and ground state.", "Only estimates put some other structures of this formula higher, so one may still be lower. They rest partly on a stored DFT result in our DFT code's r²SCAN+rVV10, shifted by a fit to the scale of our DFT code's r²SCAN, and partly on structures that a learned potential relaxed, and DFT didn't."], "on_the_method": {"known_error": "We have no test with 4f electrons held in the core, and in our tests on 54 other crystals with direct gaps over 1.2 eV, it missed the refractive index measured below the gap by 3% on average."}}, "run_times": {"this_property": ["Our DFT code, HSE06 single point with band energies (12 atoms, 32 k-points, bands at 1 k-point): 22 s on 16 vCPUs (Intel Xeon).", "Our DFT code, r²SCAN single point with independent-particle optics, 2 runs (12 atoms, 5×5×5 k-mesh): 9 s (1 k-point for the optics, 39 empty bands) and 64 s (55 empty bands) on 4 vCPUs (AMD EPYC).", "Together these used 11 vCPU-minutes."]}}